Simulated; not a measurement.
{"formula": "TlNdS2", "space_group": "R-3m", "property": "point defect", "of": {"defect": "interstitial S"}, "method": {"name": "DD-RSH-CAM supercell at one k-point, with the atoms held where r²SCAN+rVV10 left them after a search in PBEsol, and corrected for its size", "program": "VASP 6.6.1, with our DFT code for the band gap and the permittivities, and pydefect 0.10.1 for the correction"}, "notes": ["Charges from 0 to −2 were calculated, in a supercell of 48 atoms whose images lie 11.4 Å apart. There, at one mean-value k-point, away from Γ, VASP relaxed nine defect structures with PBEsol, and then, with r²SCAN+rVV10, the best at each charge that the defect held. A relaxation stops, often at its first step in the second functional, once it is predicted to gain under 4 meV more in the first or 8 meV in the second, and that gain is counted. One that runs out of steps may have up to 50 meV left. The size correction (after Kumagai and Oba) uses a static permittivity of 20 to 27 by axis.", "Only its likeliest places were calculated, so a lower one may have been missed. Only the nearest neighbours are listed, so longer bonds may be left out.", "The remaining notes are on the crystal's structure and ground state.", "Nd is calculated as trivalent, with its 4f electrons held in the core, so their moment and levels are left out. Its PAW file is pslibrary's, regenerated with an added f projector that was set by agreement with VASP.", "The gap in r²SCAN+rVV10 is typically 20 to 30% too narrow, by our tests.", "The ground state's values with spin–orbit coupling are our DFT code's without it, plus the changes that VASP finds in r²SCAN, since our DFT code can't add it with our PAW files that hold 4f electrons in the core."], "values": {"host_band_gap_eV": 2.38, "stable_charges": [0, -2], "further_charges_may_be_stable": true, "transition_levels": [{"charges": "0/-2", "above_valence_band_eV": 1.37, "below_conduction_band_eV": 1.02}]}, "structure": {"cell": {"a": 4.145, "c": 22.288}, "sites": [["Tl", "3a", 0, 0, 0], ["Nd", "3b", 0, 0, 0.5], ["S", "6c", 0, 0, 0.2358]], "relaxed_in": "r²SCAN+rVV10", "starting_structure": "a calculated one from the Materials Project"}, "ground_state": {"method": "r²SCAN+rVV10", "program": "our DFT code", "energy_above_hull_meV_per_atom": 0, "magnetic_order_without_4f_moments": "none"}, "notes_on_the_results": {"notes": ["VASP then ran DD-RSH-CAM on four of the defect's structures and on the perfect cell, with the atoms held. Those are the states that were stable in r²SCAN or might become so, and the hybrid hasn't tested any other charge. The valence-band top is the perfect cell's highest level, moved by r²SCAN's step from its k-point to the true top, and the gap of 2.4 eV is DD-RSH-CAM's by our DFT code. These values leave out spin–orbit coupling, which hardly changes the ground state's gap. The 4f electrons of Nd are held in the core, so any band edge, level or trapping that they would bring is left out. DD-RSH-CAM's share of exact exchange falls from 100% at short range to 15% at long range, which is the inverse of the crystal's electronic permittivity, and is half way between at 0.4 Å.", "As the Fermi level rises through the gap, the defect's charge goes from 0 to −2. (0/−2) lies 1.37 eV above the valence-band top and 1.02 eV below the conduction-band bottom. It takes more than one electron at once (negative U), and there the charge −1 lies 0.32 eV higher. No positive state was found to be stable in the gap.", "Counting from the valence-band top, the study from r²SCAN+rVV10's energies, in HSE06's gap of 2.2 eV, has (0/−2) at 1.17 eV. That puts (0/−2) 0.99 eV below HSE06's conduction-band bottom.", "At a charge of −2, it has 3 Tl at 2.73 Å, 1 Nd at 2.74 Å and 4 S at 3.11 to 3.19 Å. At a charge of 0, it has 1 S at 2.08 Å, and one S atom has moved 1.1 Å away from it.", "No run was made at a positive charge, since the search stops where PBEsol shows no level of the defect's own for more holes, so such a state isn't ruled out."], "on_the_method": {"known_error": "This sort of defect wasn't checked systematically, but donors' levels deeper than 0.1 eV were 0.4 eV from measured ones on average, and anion vacancies' 0.2 eV."}}, "run_times": {"this_property": ["Our DFT code, r²SCAN DFPT permittivity and Born charges with their ground state (4 atoms, 196 k-points, 256-point k-mesh for the field's response in a reduced basis, 1,920-point k-mesh for the sum of the electric susceptibility): 2.4 min on 4 vCPUs (AMD EPYC).", "Our DFT code, RPA@r²SCAN dielectric matrix at one q-point with its ground state (4 atoms, 4 k-points, 992 empty bands, 150 eV screening cutoff): 12 s on 16 vCPUs (Intel Xeon).", "Our DFT code, DD-RSH-CAM single point (4 atoms, 100 k-points): 2.1 min on 16 vCPUs (AMD EPYC).", "Our DFT code, DD-RSH-CAM's screened stand-in single point with band energies, 2 runs (4 atoms, 100 k-points): 3.3 min (bands at 1 k-point) and 3.5 min (bands at 3 k-points) on 16 vCPUs (AMD EPYC).", "Our DFT code, r²SCAN single point, 2 runs (4 atoms): 5 s (100 k-points) and 6 s (392 k-points) on 4 vCPUs (AMD EPYC).", "Our DFT code, r²SCAN single point with band energies, 3 runs (4 atoms): from 6 s (100 k-points, bands at 42 k-points) to 8 s (100 k-points, bands at 68 k-points) on 4 vCPUs (AMD EPYC), summing to 20 s.", "Our DFT code, HSE06 single point with band energies, 2 runs (4 atoms, 100 k-points): 2.1 min (bands at 1 k-point) and 2.5 min (bands at 3 k-points) on 16 vCPUs (AMD EPYC).", "Our DFT code, r²SCAN DFPT Γ-point phonons, permittivity and Born charges with their ground state (4 atoms, 196 k-points, 256-point k-mesh for the field's response in a reduced basis, 1,920-point k-mesh for the sum of the electric susceptibility): 4.1 min on 4 vCPUs (AMD EPYC).", "pydefect, finite-size charge corrections, 18 runs: 2 to 3 s each on 4 vCPUs, summing to 43 s.", "Its runs, timed or not, include those on the perfect crystal, and the semilocal search for the defect's structures."]}}